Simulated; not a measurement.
{"formula": "ZrRh3", "space_group": "Pm-3m", "property": "the elastic constants, and the bulk, shear and Young's moduli", "method": {"name": "small strains, starting from the crystal as relaxed in OFR2", "program": "VASP 6.6.1", "run_in": "OFR2", "as_run": ["VASP strained the relaxed crystal, in OFR2."], "in_general": "The cell is strained slightly along each independent direction, its atoms are relaxed, and the elastic constants are read from the stresses, in the ground state's own method and magnetic order. The moduli are Hill's means for a dense polycrystal at 0 K. They say how a perfect crystal gives at first, and nothing of when it yields or breaks. Our DFT code, VASP or ABINIT gives the forces and stresses, and our own scripts fit the constants to them. Outside our DFT code they also relax the atoms, and they correct VASP's stress for its cutoff."}, "notes": ["VASP strained the relaxed crystal, in OFR2."], "values": {"bulk_modulus_in_GPa": 235, "shear_modulus_in_GPa": 124, "Young's_modulus_in_GPa": 316}, "structure": {"cell": {"a": 3.916}, "sites": [["Zr", "1a", 0, 0, 0], ["Rh", "3c", 0, 0.5, 0.5]], "relaxed_in": "OFR2", "starting_structure": "a measured one from the Crystallography Open Database"}, "notes_on_the_results": {"notes": ["Elastic constants in GPa (atoms relaxed under strains of about 2%): C₁₁ = 352, C₁₂ = 176, C₄₄ = 155.", "A polycrystal, by Hill's mean: bulk modulus 235 GPa, shear modulus 124 GPa, Young's modulus 316 GPa, Poisson's ratio 0.28."]}, "run_times": {"this_calculation": ["The learned potential PET-OMat, finite-difference Hessian to precondition DFT's relaxation, 2 runs (4 atoms): 1 s each on 4 vCPUs (Intel Xeon).", "VASP, OFR2 relaxation in a fixed cell for the elastic constants, 2 runs (4 atoms, 19×19×19 k-mesh, 1 step): 47 to 58 min each on 32 vCPUs (AMD EPYC).", "Together these used 56 vCPU-hours."]}}